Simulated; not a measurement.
{"material": "amorphous Si₅₆Mg₃₂Al₁₂ oxide", "nominal_atomic_percent": {"Al": 4.58, "Mg": 12.21, "O": 61.83, "Si": 21.37}, "how_its_cells_were_made": "The learned potential PET-MAD-S 1.6 cooled 6 melts of about 98 atoms (starting temperature 3600 to 4300 K) at 79 to 95 K/ps, with its pressure corrected to DFT's, to 45% of their starting temperature, and then to 300 K in a few ps. VASP, in r²SCAN+rVV10 without spin, then relaxed each glass's atoms and volume at 0 K. Springs kept the hot anions from pairing. So fast a quench leaves more disorder than a real glass has, and the composition may really crystallise or unmix.", "cell": "Number 4 of 6. One cell's values scatter about the glass's.", "atoms_in_the_cell": {"Al": 4, "Mg": 12, "O": 60, "Si": 21}, "structure": {"method": "A learned potential's quench, last relaxed in r²SCAN+rVV10 by our DFT code.", "cubic_cell_side_angstrom": 10.716, "positions_angstrom": {"Al": [[10.3, 8.02, 9.27], [1.69, 7.38, 3.1], [10.26, 4.35, 10.41], [6.96, 4.45, 9.27]], "Mg": [[8.19, 10.12, 10.59], [5.99, 9.82, 3.44], [0.98, 10.69, 10.52], [5.61, 4.8, 6.41], [8.16, 1.82, 8.05], [4.82, 5.69, 0.05], [8.6, 4.65, 6.23], [2.37, 3.25, 0.77], [3.21, 7.0, 8.13], [5.09, 1.09, 5.65], [2.26, 9.3, 5.52], [3.71, 5.07, 3.03]], "O": [[5.2, 4.45, 4.42], [5.06, 10.0, 10.07], [0.05, 3.58, 8.91], [4.09, 5.92, 6.67], [10.19, 5.51, 5.71], [7.61, 3.36, 4.7], [9.57, 1.36, 2.53], [5.15, 6.17, 1.96], [1.31, 1.1, 8.87], [3.55, 8.5, 6.93], [0.33, 9.54, 8.88], [9.78, 0.4, 0.17], [10.29, 9.99, 4.01], [4.57, 9.94, 5.04], [9.51, 3.12, 0.63], [7.55, 7.23, 1.36], [2.35, 9.0, 3.46], [7.39, 5.4, 3.16], [4.32, 3.82, 0.65], [10.05, 7.08, 7.86], [6.42, 7.74, 3.77], [1.47, 2.7, 6.9], [3.25, 1.88, 4.88], [6.89, 10.06, 1.4], [1.7, 6.33, 6.91], [8.62, 8.12, 4.96], [5.18, 10.48, 7.44], [0.43, 8.06, 5.61], [1.05, 1.79, 0.89], [5.17, 1.34, 0.96], [2.62, 3.37, 2.75], [4.52, 9.66, 2.0], [2.51, 4.32, 5.28], [6.76, 3.3, 10.56], [1.3, 10.55, 6.53], [7.84, 3.89, 7.89], [6.55, 0.85, 4.17], [2.1, 9.6, 0.87], [6.24, 3.14, 2.41], [6.3, 8.39, 6.3], [7.2, 0.45, 9.18], [6.86, 1.7, 6.51], [2.72, 6.57, 4.34], [9.73, 0.85, 7.67], [3.16, 6.38, 9.97], [6.64, 6.15, 9.88], [7.16, 5.99, 5.89], [10.67, 7.52, 3.17], [8.65, 8.2, 10.0], [4.86, 1.72, 9.04], [2.35, 6.51, 1.75], [9.04, 5.6, 10.32], [0.87, 1.66, 4.08], [2.92, 0.73, 2.65], [1.17, 4.81, 0.27], [0.7, 7.31, 10.38], [2.72, 3.26, 9.14], [5.21, 4.39, 8.65], [4.14, 2.93, 6.9], [9.13, 1.33, 5.07]], "Si": [[8.0, 6.8, 10.57], [1.28, 2.68, 8.51], [10.11, 8.42, 4.36], [6.57, 4.09, 3.65], [2.75, 2.94, 6.01], [7.17, 7.47, 5.28], [4.25, 3.1, 8.56], [5.44, 10.46, 0.88], [6.58, 6.64, 2.51], [7.57, 1.71, 5.07], [0.39, 0.09, 7.8], [5.63, 0.3, 8.91], [0.11, 6.69, 6.53], [5.65, 2.9, 0.93], [10.14, 1.72, 1.04], [10.17, 0.89, 3.93], [2.78, 5.83, 5.76], [1.82, 6.32, 0.21], [2.33, 1.97, 3.45], [4.9, 9.2, 6.44], [2.87, 9.9, 2.2]]}}, "density": {"method": "The volume that VASP's r²SCAN+rVV10 gave after the learned potential's quench.", "known_error": "It was 4% from the measured density (root mean square) in 45 oxide glasses and dense films.", "g_per_cm3": 2.63}, "thermal_conductivity": {"method": "Calculated by the harmonic theory of Allen and Feldman, in r²SCAN+rVV10 without spin, by our plane-wave PAW DFT code. That relaxed the cell's atoms again at its volume, to 0.003 eV/Å, and found its force constants by perturbation theory, at 500 eV and Γ. They were interpolated to 4×4×4 wavevectors, with the long-ranged forces of the Born charges. A mode's diffusivity sums its couplings to the others by the heat flux, and we gave that sum's delta function a Gaussian's standard deviation of 1.4 meV, which is four spacings of the lower half of the modes. The modes have Bose–Einstein statistics, and the structure is frozen at every temperature. Anharmonicity, the long free paths of sound waves, any electrons' heat and a film's interfaces are left out.", "known_error": "It usually reads low, and it failed its check on films. For about 55 bulk oxide glasses at room temperature, it gave a median 0.8 of the measured value, and 0.65 to 1.1 for eight in ten. About a quarter of those were measured as diffusivities, which we multiplied by our own heat capacities. For 19 oxide and nitride films the median was 0.8 too, but that range was 0.5 to 1.6, and it predicted the changes between one laboratory's films no better than assuming none. In–Zn and In–Ga–Zn oxides read 0.45 to 0.75, and no oxide of Hf or Zr could be checked. Other temperatures are nearly unchecked, and the cold values can be much lower still, as Si₃N₄'s was at 100 K.", "at_300_k_w_per_m_k": 1.06, "along_x_y_and_z_at_300_k_w_per_m_k": [1.03, 1.0, 1.14], "by_temperature_w_per_m_k": {"100 K": 0.515, "150 K": 0.731, "200 K": 0.879, "250 K": 0.981, "300 K": 1.06, "400 K": 1.15, "500 K": 1.21, "600 K": 1.25}}, "dielectric_response": {"method": "Perturbation theory in r²SCAN+rVV10 by our DFT code, on a shifted 2×2×2 mesh, with the ions' part from the harmonic modes at Γ. One soft mode can dominate that part in a cell.", "known_error": "These weren't themselves checked against measurements. In 356 oxide cells both constants were a median 2% above those of a method in VASP, whose static constant erred by about 25% against measured oxides. That one was 1.6 to 1.8 times too high for five of nine films with much La or Zr, and only 0.4 to 0.6 of the four highest measured constants, those of Nb₂O₅, SrTa₂O₆, LaLuO₃ and a bismuth borate.", "electronic_dielectric_constant": 2.45, "static_dielectric_constant": 7.29, "mean_born_charges_e": {"Al": 2.7, "Mg": 2.04, "O": -1.68, "Si": 3.12}}, "run_times": ["r²SCAN+rVV10 relaxation, perturbation theory with a field and Allen–Feldman sums in our DFT code (97 atoms): 423 s on 16 vCPUs (AMD EPYC)."]}